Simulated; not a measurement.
{"formula": "C32H36N8O2Tl2", "space_group": "P-1", "property": "relaxed structure and formation energy", "method": {"name": "r²SCAN+rVV10", "program": "dft", "known_error": "On molecular and organic crystals with hydrogen in our tests, none with a Hubbard U, it put 14 formation energies 0.1 eV per atom below their measured enthalpies, and made volumes 5% too small, on average. Its competing phases and elements may have used one too. Put on one zero, their energies agreed within 0.13 meV per atom in nine of ten, but about one magnetic run in fifty ended in another state."}, "notes": ["The values with spin–orbit coupling rest on a further run, with no atom moved. All the others leave it out.", "The hull is built from a list of measured and predicted phases of these elements, in the same method. Most of those were relaxed by a learned potential and then loosely by DFT, which in a few left the potential's cell as it was.", "Without spin–orbit coupling, which lowers free atoms of Tl, Pb, Bi and Po, the cohesive energy is too high.", "The formation energy leaves out zero-point energy, which matters with so much hydrogen.", "An organic compound can lie far above the hull and still keep, since its bonds change only over high barriers.", "The groups are judged by their atoms' distances, and leave out bonds to metals.", "A label such as C1 counts that element's sites, in the structure's order.", "The formation energy is relative to hcp Tl, graphite, O₂ molecules, N₂ molecules and H₂ molecules.", "Our list of phases has no other structure of this formula, so none was compared.", "The gap in r²SCAN+rVV10 is typically 20 to 30% too narrow, by our tests."], "values": {"formation_energy_eV_per_atom": -0.013, "energy_above_hull_meV_per_atom": 246, "cohesive_energy_eV_per_atom": 4.76, "band_gap_eV": 4.58, "gap_is_direct": false, "least_direct_gap_eV": 4.62, "density_g_per_cm3": 2.12, "volume_Å3_per_atom": 9.52, "magnetic_order": "none", "formation_energy_with_spin_orbit_eV_per_atom": -0.013, "band_gap_with_spin_orbit_eV": 4.54, "least_direct_gap_with_spin_orbit_eV": 4.58, "covalent_groups_of_non_metals_per_formula_unit": {"C6H5": 4, "CH4O": 2, "C6H8N8": 1}, "dimensions_of_bonding": 1, "is_polar": false, "nearest_neighbours_Å": {"O–H": 0.99, "C–H": 1.08, "N–N": 1.31, "C–N": 1.34, "C–C": 1.39, "Tl–C": 2.13}, "neighbours": {"Tl": "2 C at 2.13 and 2.14 Å (177° apart), 3 N (1 at 2.55, 1 at 2.59 and 1 at 3.01 Å) and 1 O at 2.91 Å [4 more C at 3.05 to 3.11 Å]", "C1, C2, C3, C6, C7, C8, C9, C12, C13 and C15": "1 H at 1.08 to 1.09 Å and 2 C at 1.39 Å (C–C–C 120°)", "C4": "3 H (2 at 1.09 and 1 at 1.10 Å) and 1 O at 1.43 Å", "C5 and C10": "2 C at 1.39 Å (120° apart) and 1 Tl at 2.13 to 2.14 Å", "C11": "2 N at 1.34 Å (110° apart) and 1 C at 1.48 Å", "C14 and C16": "2 H at 1.09 to 1.10 Å (107 to 108° apart) and 2 C at 1.48 to 1.53 Å (C–C–C 111 to 113°)", "O": "1 H at 0.99 Å, 1 C at 1.43 Å and 1 Tl at 2.91 Å (C–O–Tl 131°)", "N1": "2 N at 1.31 and 1.34 Å (109° apart) and 1 Tl at 3.01 Å", "N2": "1 C at 1.34 Å and 1 N at 1.34 Å (C–N–N 106°)", "N3": "2 N at 1.31 and 1.34 Å (110° apart) and 1 Tl at 2.59 Å", "N4": "1 C at 1.34 Å, 1 N at 1.34 Å (C–N–N 106°) and 1 Tl at 2.55 Å", "H1, H2, H4, H5, H6, H7, H8, H9, H10, H11, H12, H13, H14, H15, H16, H17 and H18": "1 C at 1.08 to 1.10 Å", "H3": "1 O at 0.99 Å, facing 1 N at 1.76 Å (O–H···N 169°)"}, "lowest_mixture_of_other_formulas": [{"formula": "C", "share_of_atoms": 0.375}, {"formula": "NH3", "space_group": "P2_13", "share_of_atoms": 0.3, "formation_energy_eV_per_atom": -0.365, "structure_is_from": "the Materials Project"}, {"formula": "NH3·H2O", "space_group": "Pbca", "share_of_atoms": 0.175, "formation_energy_eV_per_atom": -0.675}, {"formula": "CH4", "space_group": "I-43m", "share_of_atoms": 0.125, "formation_energy_eV_per_atom": -0.258, "structure_is_from": "the Materials Project"}, {"formula": "Tl", "share_of_atoms": 0.025}], "energy_above_that_mixture_meV_per_atom": 246}, "structure": {"cell": {"a": 7.513, "b": 9.593, "c": 11.273, "alpha": 108.42, "beta": 97.54, "gamma": 91.74}, "sites": [["Tl", "2i", 0.2405, 0.0822, 0.4046], ["C", "2i", 0.0016, 0.8092, 0.0178], ["C", "2i", 0.0414, 0.9242, 0.1318], ["C", "2i", 0.0853, 0.6786, 0.0008], ["C", "2i", 0.1025, 0.461, 0.3537], ["C", "2i", 0.1656, 0.9089, 0.2292], ["C", "2i", 0.2079, 0.6627, 0.0986], ["C", "2i", 0.2328, 0.2484, 0.6855], ["C", "2i", 0.2491, 0.7776, 0.2125], ["C", "2i", 0.281, 0.3591, 0.8012], ["C", "2i", 0.3016, 0.2572, 0.5791], ["C", "2i", 0.3518, 0.8633, 0.709], ["C", "2i", 0.3961, 0.4794, 0.8101], ["C", "2i", 0.4179, 0.377, 0.5884], ["C", "2i", 0.4452, 0.8579, 0.8317], ["C", "2i", 0.4643, 0.4887, 0.7037], ["C", "2i", 0.4581, 0.0064, 0.937], ["O", "2i", 0.1264, 0.3083, 0.296], ["N", "2i", 0.1431, 0.8598, 0.5596], ["N", "2i", 0.1748, 0.8337, 0.6699], ["N", "2i", 0.2953, 0.9019, 0.5323], ["N", "2i", 0.429, 0.9062, 0.6247], ["H", "2i", 0.0265, 0.9754, 0.8556], ["H", "2i", 0.04, 0.521, 0.643], ["H", "2i", 0.0121, 0.2549, 0.2968], ["H", "2i", 0.0539, 0.5894, 0.9119], ["H", "2i", 0.0952, 0.1799, 0.0584], ["H", "2i", 0.1537, 0.5246, 0.2987], ["H", "2i", 0.1753, 0.5024, 0.4504], ["H", "2i", 0.1416, 0.156, 0.6798], ["H", "2i", 0.2274, 0.3504, 0.8836], ["H", "2i", 0.2723, 0.5606, 0.087], ["H", "2i", 0.346, 0.7637, 0.2874], ["H", "2i", 0.3234, 0.0457, 0.9442], ["H", "2i", 0.3703, 0.776, 0.8585], ["H", "2i", 0.4334, 0.5656, 0.9004], ["H", "2i", 0.4193, 0.1782, 0.1793], ["H", "2i", 0.4752, 0.3831, 0.5064], ["H", "2i", 0.4438, 0.4188, 0.2894], ["H", "2i", 0.4621, 0.9118, 0.0874]], "relaxed_in": "r²SCAN+rVV10", "before_relaxation": {"source": "a measured one from the Crystallography Open Database", "space_group": "P-1", "cell": {"a": 7.596, "b": 9.862, "c": 11.388, "alpha": 108.88, "beta": 97.69, "gamma": 92.1}, "sites": [["Tl", "2i", 0.2445, 0.0796, 0.4073], ["C", "2i", 0.009, 0.8115, 0.0254], ["C", "2i", 0.0481, 0.9232, 0.1365], ["C", "2i", 0.0902, 0.6826, 0.0078], ["C", "2i", 0.0991, 0.4513, 0.3471], ["C", "2i", 0.167, 0.9107, 0.2341], ["C", "2i", 0.2108, 0.6697, 0.1056], ["C", "2i", 0.2331, 0.2472, 0.6843], ["C", "2i", 0.2479, 0.783, 0.219], ["C", "2i", 0.2775, 0.3615, 0.7965], ["C", "2i", 0.3031, 0.2538, 0.5773], ["C", "2i", 0.3525, 0.8672, 0.7081], ["C", "2i", 0.3859, 0.4757, 0.8058], ["C", "2i", 0.412, 0.3741, 0.587], ["C", "2i", 0.4467, 0.8623, 0.8306], ["C", "2i", 0.4542, 0.4843, 0.699], ["C", "2i", 0.4574, 0.0031, 0.9362], ["O", "2i", 0.1256, 0.3008, 0.2959], ["N", "2i", 0.1463, 0.8689, 0.5623], ["N", "2i", 0.1809, 0.8442, 0.6724], ["N", "2i", 0.2961, 0.908, 0.5346], ["N", "2i", 0.4323, 0.9077, 0.6252], ["H", "2i", 0.0063, 0.9917, 0.8539], ["H", "2i", 0.0263, 0.5371, 0.657], ["H", "2i", 0.0335, 0.2524, 0.2919], ["H", "2i", 0.0637, 0.6072, 0.932], ["H", "2i", 0.0725, 0.1786, 0.0393], ["H", "2i", 0.1499, 0.5027, 0.2994], ["H", "2i", 0.1559, 0.4885, 0.433], ["H", "2i", 0.1588, 0.1681, 0.68], ["H", "2i", 0.2305, 0.3583, 0.8669], ["H", "2i", 0.267, 0.5854, 0.0955], ["H", "2i", 0.3271, 0.7733, 0.2849], ["H", "2i", 0.3379, 0.0333, 0.9426], ["H", "2i", 0.385, 0.7886, 0.853], ["H", "2i", 0.416, 0.5493, 0.8824], ["H", "2i", 0.4334, 0.1649, 0.1797], ["H", "2i", 0.457, 0.3801, 0.5166], ["H", "2i", 0.4724, 0.4356, 0.2954], ["H", "2i", 0.4742, 0.9247, 0.084]]}}, "measured": ["Measured at an unlisted temperature: a = 7.596 Å, b = 9.862 Å, c = 11.388 Å, α = 108.88°, β = 97.69° and γ = 92.10° (Bhandari et al., Journal of the Chemical Society, Dalton Transactions, 2000; COD 7009307). The relaxed volume is 4.4% smaller. In the measured cell, the relaxed fractional coordinates put every atom but H within 0.11 Å of its measured place, and every H within 0.26 Å. A measured place of H is often rough, above all where it was found with X-rays, which hardly see H and put it too near the atom that it is bonded to."], "notes_on_the_results": {"notes": ["DFT reaches this structure both by itself and after a learned potential has taken the relaxation's first steps. No distortion of lower symmetry was looked for, except any that an order of spins or orbitals brings, so the crystal may be unstable against one.", "The strongest bonds, judged by their lengths, form chains and separate CH₄O groups, and the shortest contact between those is N–H at 1.76 Å. Between atoms other than H it is O–N at 2.74 Å.", "No moments survive from a start with parallel spins.", "The band gap is indirect, from a point near k = (0.44, −0.36, 0.25) to the zone-boundary point k = (0, 0, 0.5). The least direct gap lies at a point near k = (−0.06, 0.14, 0.25). Here k is in the reciprocal axes of the conventional cell."]}, "run_times": {"relaxation_and_ground_state": ["The learned potential PET-MAD, first guess at the structure, which DFT may not use (80 atoms): 39 s on 4 vCPUs (Intel Xeon).", "r²SCAN+rVV10 single point, 3 runs (80 atoms): from 11 s (12 k-points) to 27 s (18 k-points, spin-polarised) on 16 vCPUs (AMD EPYC), summing to 57 s.", "r²SCAN+rVV10 relaxation, 5 runs (80 atoms): from 18 s (18 k-points, 2 steps) to 58 s (12 k-points, 17 steps) on 16 vCPUs (AMD EPYC), summing to 2.7 min.", "r²SCAN+rVV10 single point with band energies, 2 runs (80 atoms, 18 k-points): 30 s (bands at 69 k-points) and 40 s (bands at 74 k-points) on 16 vCPUs (AMD EPYC).", "r²SCAN+rVV10+SOC single point with band energies (80 atoms, 12 k-points, bands at 15 k-points): 54 s on 16 vCPUs (AMD EPYC).", "Together these used 95 vCPU-minutes."]}}